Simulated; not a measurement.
{"material": "amorphous SiO₂/largely crystalline HfO₂ with an oxide layer of 75% Dy and 25% La", "family": "dipole layers between amorphous silica and largely crystalline hafnia", "design": {"dopant": "La", "codopant": "Dy", "share": 75}, "added_cations_1e14_per_cm2": {"Dy": 5.44, "La": 1.81}, "method": "Learned potentials made this structure. NEP89 quenched the two films, and PET-MAD relaxed them, and then, with every mass set to 25 u, melted the middle of the stack at 5000 K, held it at 3200 K for 4.5 ps, cooled it to 1400 K in 9 ps and then to 100 K, and relaxed it. r²SCAN in our DFT code at 500 eV (PAW, Γ point, dipole correction) then relaxed it for up to 12 steps, towards 0.12 eV/Å. Atoms tagged 0 stayed where the potentials put them, and those tagged 2 moved as one body. The undoped stacks' and crystalline oxides' values were calculated beforehand in our DFT code, with the same PAW files. A threshold shift is the vacuum step of a blank, which is the same stack with a layer of HfO₂, less this stack's. The learned potential is poor for open 4f shells, so it melted Y in place of Dy, and only the DFT relaxation tells the two apart. There Dy is trivalent, with its 4f electrons held in the core, so their levels are left out of the gap.", "check_against_measurements": "This method missed its check: for six elements, differences between mean shifts were 0.32 V off, where 0.25 was allowed and predicting no change gives 0.44. That supports a large change's direction, and not its size. The other quantities are unchecked. Measured with Dy alone, in other stacks: about −0.25 V from a 1 nm cap, of which an unknown share reached the interface (Van Elshocht et al., Journal of Vacuum Science and Technology B 27, 209, 2009).", "limits": "There is no silicon channel, gate metal or fixed charge, and the layer was put at the interface by hand. The potentials have no explicit long-range electrostatics. PET-MAD's energies favour large dipoles more than r²SCAN's do, so it probably exaggerates differences between layers. The slab's free faces can set its gap. The melt's height is fixed by an assumed volume for each oxide, which the added thickness mostly repeats.", "note": "This is one small glass. Its step scatters from glass to glass by 0.6 to 1.2 V, depending on the layer, so only the mean of many is a prediction. A state's shares are as our DFT code divides it among the atoms, and another division would give other shares.", "caution": "Some of these results are doubtful; see the notes after them.", "zero_of_the_shifts": "The blank only adds HfO₂ to HfO₂, which should shift nothing, yet its vacuum step lies 0.26 ± 0.05 V from that of the stack with no layer, for an unknown cause. So the zero of these shifts is unsure by about that much, and those from the blank were mostly more negative than the measured ones.", "threshold_shift_of_all_cells_V": {"mean": -0.403, "standard_error": 0.076, "cells": 128, "mean_from_the_stack_with_no_layer": -0.138}, "r2SCAN": {"vacuum_step_hafnia_less_silica_eV": -1.701, "slab_gap_eV": 3.762, "highest_filled_state_shares": {"O": 0.94, "Si": 0.01, "Hf": 0.0, "Dy": 0.03, "La": 0.02}, "lowest_empty_state_shares": {"O": 0.39, "Si": 0.0, "Hf": 0.61, "Dy": 0.0, "La": 0.0}, "threshold_shift_V": -0.124, "largest_force_left_eV_per_angstrom": 0.369, "dopants": {"Dy": {"effective_coordination_number": 5.35, "oxygen_bond_angstrom": 2.261, "share_of_its_oxygens_on_Si": 0.46, "share_of_its_oxygens_on_Hf": 0.42}, "La": {"effective_coordination_number": 3.81, "oxygen_bond_angstrom": 2.338, "share_of_its_oxygens_on_Si": 0.22, "share_of_its_oxygens_on_Hf": 0.44}}, "Si_O_Si_bridges": 43, "oxygens_on_one_Si": 10, "O_O_bonds": 0}, "structure_from_the_learned_potentials": {"cell_angstrom": [10.5, 10.5, 29.0], "elements": "O Si O O O O O O Si Si O O O Si O O O Si O O Si O O O Si Si O Si Si Si Si O O O O O O Si Si O Si O Si O O O O O Si Si O O O Si O O O Si O O Si O Si O O Si Si O O O O O Hf O O O Hf O O O O O O O O O Hf O Hf O O O O O O O Hf O O O O O Hf O Hf O O O Hf O Hf Hf Hf O O O Hf O Hf Hf O O O Hf Hf O Hf O Hf O O Hf O O O Hf O Hf Hf Hf O Hf O O O O Dy Dy O O O O O La Dy O O La Dy Dy O O Dy O", "tags": "11000011000111110101000110110001100010001001010111000100100101010110100021211122221122221212212211122111121222221212111121122122212211111212211111111111111111111111", "positions_angstrom": [[9.687, 4.214, 11.979], [0.642, 1.362, 9.16], [7.84, 9.416, 5.571], [8.157, 5.403, 7.361], [1.144, 0.239, 5.818], [3.814, 4.537, 5.558], [7.791, 8.877, 9.794], [6.84, 0.848, 9.591], [5.002, 1.686, 6.094], [2.759, 5.348, 6.521], [5.724, 2.92, 5.348], [2.774, 2.51, 11.349], [5.385, 9.126, 10.188], [4.202, 9.1, 11.253], [8.223, 5.44, 13.785], [5.741, 6.632, 12.59], [7.448, 3.324, 8.869], [8.453, 5.227, 12.169], [1.737, 1.59, 7.94], [3.123, 8.04, 10.778], [8.158, 5.497, 5.733], [0.932, 2.723, 5.62], [3.029, 6.828, 5.94], [9.434, 4.994, 9.62], [8.673, 8.371, 11.057], [9.995, 9.21, 8.624], [10.121, 8.508, 10.184], [0.054, 4.223, 10.565], [6.322, 9.556, 6.137], [4.019, 7.942, 6.555], [8.679, 4.283, 8.411], [5.375, 5.81, 9.888], [7.078, 4.704, 11.517], [1.177, 5.092, 6.42], [6.14, 9.698, 7.755], [0.122, 8.522, 5.575], [3.713, 0.174, 11.271], [4.744, 5.787, 8.417], [5.435, 4.437, 5.802], [9.903, 0.354, 8.673], [5.629, 5.483, 11.471], [5.652, 0.36, 5.477], [0.051, 3.935, 6.198], [4.374, 4.56, 11.912], [9.838, 3.474, 7.592], [5.198, 2.742, 10.237], [8.956, 8.503, 7.611], [1.298, 0.498, 10.369], [2.29, 0.958, 11.554], [6.206, 2.251, 9.052], [4.578, 7.365, 7.992], [5.369, 8.294, 5.723], [9.338, 4.465, 5.244], [9.217, 5.808, 15.133], [8.583, 6.984, 5.333], [2.973, 9.179, 6.465], [0.213, 2.729, 9.938], [1.333, 9.26, 6.422], [5.412, 1.902, 7.639], [1.298, 5.174, 10.757], [9.041, 8.372, 5.989], [4.825, 2.296, 13.031], [1.845, 1.586, 6.32], [8.335, 9.14, 12.406], [5.596, 4.886, 7.364], [4.326, 2.95, 11.634], [6.526, 9.786, 9.316], [3.397, 1.702, 5.911], [1.922, 0.562, 13.057], [3.217, 5.222, 8.104], [0.969, 8.95, 7.978], [6.674, 5.241, 5.104], [6.505, 7.791, 23.47], [4.136, 0.888, 18.006], [10.461, 6.052, 23.844], [9.454, 5.998, 20.177], [8.122, 9.31, 18.575], [9.325, 2.564, 20.238], [2.403, 9.548, 23.891], [5.208, 9.54, 23.84], [2.722, 4.293, 22.067], [0.002, 4.304, 21.88], [9.282, 9.547, 20.263], [5.759, 8.061, 15.195], [2.404, 6.042, 23.885], [7.978, 0.794, 22.079], [6.504, 0.791, 23.467], [7.65, 9.545, 23.897], [0.439, 4.403, 19.701], [0.008, 0.795, 21.883], [10.406, 4.759, 15.352], [10.454, 2.556, 23.834], [2.727, 0.793, 22.076], [1.842, 7.571, 13.373], [5.258, 7.785, 21.882], [7.98, 7.798, 22.086], [5.107, 9.437, 16.452], [2.567, 2.666, 16.095], [9.561, 4.168, 18.154], [5.251, 4.29, 21.874], [2.398, 2.547, 23.886], [7.05, 4.671, 18.984], [8.021, 2.782, 18.631], [4.036, 9.508, 20.304], [2.718, 2.418, 18.319], [0.01, 7.809, 21.891], [8.802, 0.818, 18.264], [7.974, 4.299, 22.074], [3.842, 6.042, 22.357], [7.645, 2.544, 23.885], [9.092, 6.048, 22.37], [1.254, 4.297, 23.464], [0.568, 3.07, 16.297], [5.257, 0.787, 21.879], [4.686, 8.961, 12.799], [5.207, 6.036, 23.836], [5.235, 7.945, 19.698], [7.257, 9.599, 16.788], [0.358, 7.926, 19.804], [8.41, 6.048, 18.345], [5.203, 2.543, 23.833], [1.474, 6.273, 19.491], [3.435, 9.369, 15.326], [1.26, 7.798, 23.474], [1.254, 0.797, 23.468], [4.435, 6.036, 20.034], [3.843, 9.544, 22.362], [7.65, 6.041, 23.895], [9.087, 2.548, 22.36], [6.41, 9.792, 19.482], [10.46, 9.556, 23.854], [3.838, 2.544, 22.356], [3.956, 2.528, 20.208], [7.092, 7.449, 18.966], [2.023, 7.182, 16.186], [0.123, 0.887, 19.615], [0.905, 1.536, 17.801], [6.5, 4.292, 23.462], [5.055, 0.736, 19.771], [9.096, 9.548, 22.374], [2.728, 7.796, 22.079], [5.279, 4.135, 19.743], [4.267, 3.941, 18.026], [9.807, 1.812, 15.527], [1.392, 2.55, 19.986], [4.179, 5.436, 15.613], [1.33, 7.215, 11.342], [4.046, 0.328, 13.75], [4.45, 8.015, 17.882], [9.596, 7.848, 18.174], [7.063, 2.704, 16.846], [9.47, 7.38, 14.747], [5.598, 0.664, 15.349], [4.853, 3.343, 15.683], [3.88, 7.198, 14.283], [1.197, 9.662, 19.454], [8.745, 6.784, 11.6], [0.985, 8.694, 15.17], [7.32, 7.717, 13.776], [7.843, 1.015, 15.904], [8.178, 5.852, 16.378], [6.431, 2.3, 19.729], [3.056, 6.02, 17.594], [1.617, 4.189, 17.972]]}, "structure_after_r2SCAN": {"cell_angstrom": [10.5, 10.5, 29.0], "elements": "O Si O O O O O O Si Si O O O Si O O O Si O O Si O O O Si Si O Si Si Si Si O O O O O O Si Si O Si O Si O O O O O Si Si O O O Si O O O Si O O Si O Si O O Si Si O O O O O Hf O O O Hf O O O O O O O O O Hf O Hf O O O O O O O Hf O O O O O Hf O Hf O O O Hf O Hf Hf Hf O O O Hf O Hf Hf O O O Hf Hf O Hf O Hf O O Hf O O O Hf O Hf Hf Hf O Hf O O O O Dy Dy O O O O O La Dy O O La Dy Dy O O Dy O", "tags": "11000011000111110101000110110001100010001001010111000100100101010110100021211122221122221212212211122111121222221212111121122122212211111212211111111111111111111111", "positions_angstrom": [[9.798, 4.212, 11.843], [0.638, 1.358, 9.138], [7.84, 9.416, 5.571], [8.157, 5.403, 7.361], [1.144, 0.239, 5.818], [3.814, 4.537, 5.558], [7.799, 8.95, 9.867], [6.824, 0.871, 9.603], [5.002, 1.686, 6.094], [2.759, 5.348, 6.521], [5.724, 2.92, 5.348], [2.806, 2.604, 11.315], [5.373, 9.153, 10.166], [4.102, 9.154, 11.128], [8.256, 5.115, 13.552], [5.944, 6.647, 12.511], [7.448, 3.324, 8.869], [8.494, 5.157, 11.932], [1.737, 1.59, 7.94], [3.03, 8.177, 10.495], [8.158, 5.497, 5.733], [0.932, 2.723, 5.62], [3.029, 6.828, 5.94], [9.469, 5.027, 9.578], [8.692, 8.378, 11.092], [9.995, 9.21, 8.624], [10.118, 8.514, 10.175], [0.159, 4.243, 10.446], [6.322, 9.556, 6.137], [4.019, 7.942, 6.555], [8.679, 4.283, 8.411], [5.337, 5.837, 9.887], [7.119, 4.631, 11.298], [1.177, 5.092, 6.42], [6.14, 9.698, 7.755], [0.122, 8.522, 5.575], [3.69, 0.251, 11.177], [4.744, 5.787, 8.417], [5.435, 4.437, 5.802], [9.903, 0.354, 8.673], [5.721, 5.495, 11.427], [5.652, 0.36, 5.477], [0.051, 3.935, 6.198], [4.499, 4.561, 11.965], [9.838, 3.474, 7.592], [5.166, 2.822, 10.123], [8.956, 8.503, 7.611], [1.281, 0.532, 10.367], [2.3, 1.055, 11.497], [6.212, 2.261, 9.023], [4.578, 7.365, 7.992], [5.369, 8.294, 5.723], [9.338, 4.465, 5.244], [9.533, 5.278, 14.668], [8.583, 6.984, 5.333], [2.973, 9.179, 6.465], [0.224, 2.741, 9.865], [1.333, 9.26, 6.422], [5.412, 1.902, 7.639], [1.41, 5.18, 10.561], [9.041, 8.372, 5.989], [5.007, 2.194, 12.833], [1.845, 1.586, 6.32], [8.519, 9.073, 12.528], [5.596, 4.886, 7.364], [4.378, 2.977, 11.546], [6.522, 9.808, 9.32], [3.397, 1.702, 5.911], [1.923, 0.729, 13.007], [3.217, 5.222, 8.104], [0.969, 8.95, 7.978], [6.674, 5.241, 5.104], [6.963, 7.339, 22.809], [4.357, 0.376, 17.51], [10.919, 5.6, 23.183], [9.87, 5.606, 19.593], [8.577, 8.907, 17.698], [9.75, 2.117, 19.561], [2.861, 9.097, 23.23], [5.666, 9.088, 23.179], [3.18, 3.841, 21.406], [0.46, 3.852, 21.219], [9.633, 9.096, 19.538], [5.909, 7.862, 15.041], [2.862, 5.591, 23.224], [8.435, 0.342, 21.418], [6.961, 0.34, 22.806], [8.107, 9.093, 23.236], [0.821, 3.92, 19.031], [0.466, 0.343, 21.222], [10.587, 4.091, 14.826], [10.911, 2.104, 23.173], [3.185, 0.342, 21.415], [2.005, 7.577, 13.121], [5.716, 7.333, 21.221], [8.438, 7.346, 21.425], [5.154, 9.252, 16.212], [3.133, 2.037, 15.392], [9.875, 3.84, 17.614], [5.709, 3.838, 21.213], [2.855, 2.096, 23.225], [7.385, 4.261, 18.316], [8.452, 2.355, 17.873], [4.65, 9.071, 19.674], [3.11, 2.0, 17.679], [0.468, 7.358, 21.23], [9.185, 0.389, 17.613], [8.432, 3.848, 21.413], [4.3, 5.59, 21.696], [8.102, 2.093, 23.224], [9.55, 5.596, 21.709], [1.712, 3.845, 22.803], [1.098, 2.388, 15.46], [5.715, 0.335, 21.218], [4.503, 8.945, 12.668], [5.664, 5.584, 23.175], [5.624, 7.425, 19.029], [8.49, 8.958, 15.678], [0.764, 7.481, 19.152], [8.777, 5.642, 17.852], [5.66, 2.091, 23.172], [1.842, 5.772, 18.879], [3.461, 9.215, 15.183], [1.718, 7.346, 22.813], [1.712, 0.345, 22.807], [4.849, 5.56, 19.429], [4.301, 9.092, 21.701], [8.107, 5.589, 23.234], [9.545, 2.097, 21.699], [6.592, 9.474, 17.943], [10.917, 9.104, 23.194], [4.296, 2.092, 21.695], [4.395, 2.057, 19.56], [7.523, 7.157, 18.409], [2.3, 6.808, 15.755], [0.503, 0.437, 18.938], [1.281, 1.077, 17.112], [6.958, 3.84, 22.801], [5.529, 0.324, 19.112], [9.554, 9.096, 21.713], [3.186, 7.344, 21.418], [5.678, 3.677, 19.099], [4.629, 3.488, 17.411], [10.27, 1.142, 14.837], [1.814, 2.094, 19.314], [4.513, 5.18, 15.152], [1.357, 7.223, 11.187], [3.988, 0.332, 13.742], [4.607, 7.485, 17.408], [10.044, 7.397, 17.51], [7.646, 2.298, 16.058], [9.985, 6.771, 14.229], [5.91, 0.238, 15.046], [5.455, 3.254, 15.074], [4.044, 7.097, 14.002], [1.606, 9.223, 18.837], [8.706, 6.759, 11.514], [1.057, 8.394, 15.023], [7.718, 7.496, 13.971], [8.256, 0.516, 14.961], [8.502, 5.571, 15.909], [6.868, 1.856, 18.989], [3.356, 5.56, 17.048], [1.933, 3.673, 17.217]]}, "notes_on_the_results": {"known_limit": "Where our DFT code holds a lanthanide's 4f shell in the core, it uses pslibrary's PAW files with an added f projector. That projector was set by agreement with VASP, so a repeat in VASP isn't wholly independent. "}, "run_times": ["melt and quench of 2 cells with the learned potential PET-MAD, 64 runs (164 atoms): 2,496 to 7,906 s each on 4 vCPUs (AMD EPYC, Intel Xeon).", "r²SCAN relaxation in our DFT code, 128 runs (164 atoms): 144 to 1,318 s each on 16 vCPUs (AMD EPYC, Intel Xeon).", "HSE06 single point in our DFT code, 4 runs (164 atoms): 440 to 667 s each on 16 vCPUs (AMD EPYC)."]}